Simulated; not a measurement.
{"fragment": "MoO2I2", "formula": "MoO2I2", "face": "Mo₃Si(110)", "about": "Part of a network of reactions for the thermal atomic layer deposition of Mo3Si on itself. The slab was cut from the crystal at rev-vdW-DF2's lattice (a = 4.891 Å), and is 6.7 Å thick, with its lowest 44% of atoms held and Si outermost. In rev-vdW-DF2 it had the lowest surface energy of 15 endings of 5 low-index faces that aren't polar, each in its smallest cell, at chemical potentials midway between those of the film's equilibria with its two neighbouring solids. In rev-vdW-DF2's tests of this slab with Cl, CO and an adatom, a finer k-mesh than the energies' moved an energy of adsorption by up to 0.008 eV (0.5%), a wider cell (where the site was the same) by 0.005 eV (0.3%), and more held layers by 0.05 eV (3.1%), where the percentages are of those energies' mean size.", "method": "Plane-wave PAW DFT. rev-vdW-DF2 made the structures and vibrations, from starts that learned potentials proposed, and r²SCAN+rVV10, optB88-vdW and RPBE are single points on those structures. optB88-vdW is close kin to rev-vdW-DF2, so their agreement shows little, and RPBE has no dispersion, so it binds large fragments too weakly. A star marks what is adsorbed. Each fragment is alone in its cell on a clean face, where a film that grows is crowded and rough. Energies are electronic, with no zero-point energy unless they say so. The slab is Mo48Si24, with its lowest 32 atoms held, in a cell of 1.35 nm² by 22.5 Å, with a dipole correction. Its k-mesh is 2×2 shifted for structures and 3×3 shifted for energies, which are extrapolated from a Gaussian smearing of 0.2 eV. Each energy had a search for lower electronic states. rev-vdW-DF2's also tested for a magnet, and the other methods have spin only where it found one. Free molecules and solids were relaxed in rev-vdW-DF2 too, in cells and meshes of their own, and each method has one cutoff for them and the slab. Atoms count as bonded within 1.22 times the sum of their covalent radii plus 0.1 Å, and hollows of different stacking aren't told apart. Wavenumbers are with the slab held still, so by the reduced mass the stretch of a bond to one of its atoms is too low, by up to about half where that atom is much the lighter.", "search": "The learned potential PET-MAD relaxed 112 starts, which were made by bringing the free molecule down onto the face, and as that could put its centre on the slab, 72 more that were docked. It then tried 96 changes to the lowest. Another learned potential relaxed 144 more starts. DFT relaxed 2 of the proposed structures.", "known_errors": ["Against 9 binding energies of H, O and small molecules on Ru, Rh and Ir, derived from measurements, the mean absolute error was 0.33 eV (29% of the mean size) in rev-vdW-DF2, 0.49 (43%) in r²SCAN+rVV10, 0.33 (29%) in optB88-vdW and 0.29 (25%) in RPBE. In rev-vdW-DF2, all of them were too strong. RPBE's error is mostly that of NH₃ and two alkanes, which it binds too weakly or not at all. In rev-vdW-DF2, 7 differences between them of over 0.2 eV (0.61 on average) were 25% off, and 100% had the right sign. So rev-vdW-DF2 missed our pass mark (0.2 eV and 25%, with differences under 50% off and 85% right in sign). Trends between faces are barely tested. No measured case had a halogen, a precursor or a large ligand, or was on Mo or a compound.", "In all 26 whole reactions that were checked against tabulated enthalpies (of metal halides, carbonyls and RuO₄), all four methods put the way from the gaseous precursor to the film too far uphill, by a mean 1.6 to 1.9 eV a molecule (47% to 57% of the mean size). Their spread doesn't show this error, and how it's shared among the steps is unknown.", "A random 75 early fragments were searched again, about three times as hard and from another seed. In rev-vdW-DF2 that found a state over 0.1 eV lower (3% of a mean formation energy) in 6 of them, by at most 0.8 eV. The larger ones among them had had about 50 to 65 starts on PET-MAD, where later ones have 112."], "first_starts_that_became_something_else_on_PET-MAD": {"MoO2I* + I*": 31, "MoO2* + 2 I*": 1}, "adsorption_energy_eV": {"reaction": "MoO2I2(g) → MoO2I2*", "rev-vdW-DF2": -3.93, "r²SCAN+rVV10": -4.19, "optB88-vdW": -3.86, "RPBE": -1.78, "range": "2.41 eV, 70% of their mean size (0.33 eV without RPBE)", "signs": "agree"}, "formation_energy_eV": {"reaction": "Mo(solid) + 2 HI(g) + 2 H2O(g) → MoO2I2* + 3 H2(g)", "rev-vdW-DF2": -4.51, "r²SCAN+rVV10": -4.6, "optB88-vdW": -4.77, "RPBE": -2.61, "range": "2.16 eV, 52% of their mean size (0.26 eV without RPBE)", "signs": "agree"}, "desorption": {"about": "Whole, by detailed balance with an ideal gas, assuming that every collision sticks with no barrier, on 15 sites a nm². It may react sooner. The adsorbate's atoms vibrate harmonically on a rigid slab, with imaginary modes and those under 50 cm⁻¹ raised to that, which understates the entropy of what is loosely bound.", "°C": [200, 300, 400], "rev-vdW-DF2_zero_point_change_on_adsorbing_eV": 0.02, "free_energy_of_adsorption_at_10_Pa_eV": {"rev-vdW-DF2": [-2.42, -2.11, -1.81], "r²SCAN+rVV10": [-2.68, -2.38, -2.07], "optB88-vdW": [-2.35, -2.04, -1.74], "RPBE": [-0.27, 0.04, 0.34]}, "log10_rate_constant_per_s": {"rev-vdW-DF2": [-22.1, -15.0, -10.0], "r²SCAN+rVV10": [-24.9, -17.3, -12.0], "optB88-vdW": [-21.4, -14.4, -9.5], "RPBE": [0.8, 3.9, 6.1], "range": [25.7, 21.2, 18.1], "range_without_RPBE": [3.5, 2.9, 2.5]}}, "in_rev-vdW-DF2": {"bonded": "Mo to 3 Mo and 3 Si; I to 1 Mo; I to 1 Mo and 1 Si; O to 1 Mo and 1 Si (×2)", "bonds_to_the_slab_Å": {"Mo1–Si(s)": [2.39, 3.16, 3.16], "Mo1–Mo(s)": [2.69, 2.88, 2.88], "I2–Mo(s)": [2.99], "I3–Mo(s)": [2.99], "I3–Si(s)": [3.14], "O4–Si(s)": [1.7], "O4–Mo(s)": [2.2], "O5–Si(s)": [1.7], "O5–Mo(s)": [2.2]}, "own_bonds_Å": {"Mo1–I2": 2.87, "Mo1–I3": 2.87, "Mo1–O4": 2.06, "Mo1–O5": 2.06}, "bader_charge_e": -2.49, "bader_charges_e": {"Mo1": 0.89, "I2": -0.35, "I3": -0.35, "O4": -1.34, "O5": -1.34}, "work_function_eV": {"clean": 4.7, "with_it": 4.97}, "d_band_centre_of_the_bonded_atoms_when_clean_eV": -0.33, "largest_move_of_a_slab_atom_Å": 0.16, "wavenumbers_cm-1": "47 54 68 78 89 100 177 195 206 281 333 441 470 571 619", "poses_and_their_eV_above_it_on_the_structures_mesh": [["Mo to 3 Mo and 3 Si; I to 1 Mo; I to 1 Mo and 1 Si; O to 1 Mo and 1 Si (×2)", 0.0], ["Mo to 2 Mo and 2 Si; I to 1 Mo; I to 1 Mo and 1 Si; O to 1 Mo and 1 Si; O to 1 Si", 0.69]], "structure_Å": "Mo1 0.00 0.00 1.04; I2 2.60 0.08 2.26; I3 -0.79 2.48 2.26; O4 -1.98 -0.54 1.20; O5 0.15 -2.05 1.19; Mo(s) -0.88 0.89 -1.56; Mo(s) 1.14 -0.54 -1.56; Mo(s) -1.30 -1.84 -0.44; Si(s) 1.24 1.75 -0.03; Si(s) 1.19 -2.76 0.05; Si(s) -3.00 0.20 0.05; Mo(s) 3.56 0.72 -0.50; Mo(s) -0.51 3.60 -0.50"}, "run_times": ["a search for a fragment's poses with the learned potential PET-MAD (77 atoms): 1,396 s on 16 vCPUs (Intel Xeon).", "relaxations with a learned potential, and not DFT (77 atoms): 16 s on one shared H100.", "rev-vdW-DF2 relaxation of a slab, 3 runs (72 to 77 atoms): 31 to 168 s each on 16 vCPUs (AMD EPYC, Intel Xeon).", "rev-vdW-DF2 single point on a slab, with a search for lower electronic states, 3 runs (72 to 77 atoms): 19 to 465 s each on 16 vCPUs (AMD EPYC).", "r²SCAN+rVV10 single point on a slab, with a search for lower electronic states, 2 runs (72 to 77 atoms): 95 to 127 s each on 16 vCPUs (AMD EPYC).", "optB88-vdW single point on a slab, with a search for lower electronic states, 2 runs (72 to 77 atoms): 30 to 48 s each on 16 vCPUs (AMD EPYC).", "RPBE single point on a slab, with a search for lower electronic states, 2 runs (72 to 77 atoms): 39 to 46 s each on 16 vCPUs (AMD EPYC).", "rev-vdW-DF2 force constants of an adsorbate by finite differences in the DFT code (77 atoms): 769 s on 16 vCPUs (Intel Xeon)."]}